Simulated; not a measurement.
{"material": "amorphous Al₅₂Si₄₈ oxide", "family": "silicate glasses and oxynitrides", "design": {"base": "Si", "second": "Al", "second_percent": 52, "third": null, "third_percent": 0, "fourth": null, "fourth_percent": 0, "nitrogen": 0}, "nominal_atomic_percent": {"Al": 18.98, "O": 63.5, "Si": 17.52}, "method": "One cell of this glass, which learned potentials quenched from the melt and DFT then relaxed. One cell's values scatter about the glass's. Springs kept the hot anions from pairing. So fast a quench leaves more disorder than a real glass has, and the composition may really crystallise or unmix. VASP then calculated the cells in r²SCAN+rVV10 at one k-point, without spin. A cell counts as relaxed if no force is over 0.15 eV/Å. A learned potential proposes how the ions follow a strain or a field, and directions in which it slides are pinned. That can leave one cell's modulus a fifth too high. The moduli are Voigt's averages, an upper bound. Neighbours are counted within 1.32 times the cation's usual distance to its three nearest anions, and their means are over the cations. The mean bond length averages each kind of bond's median. The formation energy is from the elements' crystals and molecules, whose runs had their own cutoff and k-meshes, with no correction. The electrons' responses are plain r²SCAN's. The spectrum is of independent electrons on a finer mesh, with the empty bands raised by HSE06's shift. Tauc's line is fitted where α is 30,000 to 200,000 per cm, and no gap is given where it ends well below the cells' lowest transitions. The index is at 633 nm, from ε∞ in a finite field, with that spectrum's dispersion.", "check_against_measurements": {"summary": "Against measurements on dense films and bulk glasses of oxides and oxynitrides, this method's mean error, and its root-mean-square error in a change, were: density 1% low and 5% (45 cases); Young's modulus 18% low and 21% (29 cases); index 1% high and 3% (34 cases); dielectric constant κ 3% low and 37% (76 cases); Tauc gap 13% low and 23% (31 cases, and 1 with no value). Over amorphous materials of all sorts, they were 1% high and 2% for 50 bond lengths, and 1% high and 13% for 53 coordination numbers. No formation energy or thermal conductivity was compared.", "properties": {"density": {"bar": "met", "least_change_taken_as_resolved": "12%"}, "Young's modulus": {"bar": "missed, with an error in a change of 21% (23% among films), against a bar of 11% and 64% for predicting no change", "least_change_taken_as_resolved": "26%"}, "refractive index": {"bar": "missed, with an error in a change of 4.1% among films, against a bar of 3.5% and 19% for predicting no change", "least_change_taken_as_resolved": "7%"}, "dielectric constant κ": {"bar": "missed, with an error in a change of 37% (45% among films), against a bar of 15% and 90% for predicting no change", "least_change_taken_as_resolved": "57%"}, "Tauc gap": {"bar": "missed, with an error in a change of 23%, against a bar of 9% and 39% for predicting no change", "least_change_taken_as_resolved": "26%"}, "mean bond length": {"bar": "missed, with an error in a change of 2.7% among films, against a bar of 2% and 22% for predicting no change", "least_change_taken_as_resolved": "4%"}, "mean coordination number": {"bar": "missed, with an error in a change of 13% (15% among films), against a bar of 10% and 69% for predicting no change", "least_change_taken_as_resolved": "17%"}}}, "atoms_in_the_cell": {"Al": 20, "O": 66, "Si": 18}, "density_g_per_cm3": 2.445, "youngs_modulus_gpa": 81.244, "mean_coordination": 4.105, "mean_bond_length_angstrom": 1.708, "formation_energy_ev_per_atom": -3.036, "static_dielectric_constant": 5.229, "refractive_index": 1.524, "tauc_gap_ev": 6.09, "bulk_modulus_gpa": 58.938, "shear_modulus_gpa": 31.98, "electronic_dielectric_constant": 2.296, "hse06_gap_between_levels_at_gamma_ev": 5.856, "failures": [], "structure_from_the_learned_potential": {"cubic_cell_side_angstrom": 11.263, "positions_angstrom": {"Al": [[5.478, 3.82, 8.257], [0.312, 3.787, 3.226], [0.684, 3.025, 11.255], [7.073, 5.562, 6.441], [6.6, 11.03, 6.671], [9.081, 6.323, 1.374], [8.806, 7.42, 4.296], [9.876, 3.982, 9.551], [9.304, 4.302, 4.598], [3.467, 7.908, 8.328], [9.21, 3.223, 1.404], [11.162, 6.254, 3.978], [4.778, 10.365, 8.588], [1.771, 10.633, 8.307], [8.091, 11.192, 8.7], [3.175, 1.529, 9.819], [2.278, 2.176, 2.522], [10.924, 9.311, 4.493], [8.503, 10.502, 4.521], [8.08, 2.779, 7.086]], "O": [[8.454, 1.721, 1.294], [0.859, 5.483, 2.66], [5.03, 8.472, 9.077], [1.079, 9.592, 3.588], [9.262, 3.48, 8.048], [6.591, 4.23, 9.495], [8.91, 5.424, 9.956], [2.448, 0.554, 2.971], [2.039, 1.252, 8.355], [0.346, 3.147, 9.244], [2.036, 7.03, 0.921], [4.598, 7.506, 3.231], [8.404, 5.679, 5.29], [7.329, 6.339, 7.942], [2.94, 6.997, 9.7], [6.115, 9.33, 2.042], [10.147, 10.734, 5.376], [6.767, 9.223, 10.874], [10.784, 7.606, 4.984], [7.661, 1.107, 7.365], [5.805, 3.633, 0.895], [3.419, 9.54, 2.244], [9.256, 9.106, 3.762], [10.904, 1.34, 7.255], [7.294, 9.988, 5.575], [9.578, 6.338, 3.107], [3.154, 9.616, 8.093], [8.474, 2.855, 5.299], [6.559, 10.377, 8.334], [4.814, 0.003, 6.761], [0.73, 2.724, 1.824], [11.023, 4.7, 4.795], [1.73, 3.062, 4.054], [4.02, 5.349, 0.306], [6.7, 3.894, 6.867], [8.115, 4.704, 1.442], [10.659, 6.388, 0.673], [0.915, 10.463, 9.789], [4.123, 0.126, 9.799], [0.73, 10.241, 6.988], [1.295, 10.38, 1.095], [1.401, 3.247, 6.763], [6.056, 1.653, 5.334], [10.543, 0.504, 0.229], [6.013, 5.461, 2.882], [8.244, 0.554, 10.248], [5.456, 6.053, 5.457], [3.081, 4.821, 5.46], [3.369, 7.203, 6.747], [9.812, 3.533, 3.032], [8.496, 10.368, 1.214], [1.671, 1.452, 10.983], [9.486, 10.469, 7.973], [8.076, 7.704, 1.288], [3.496, 2.141, 5.531], [10.177, 3.4, 11.224], [7.085, 7.569, 4.157], [3.461, 3.062, 1.676], [4.786, 2.307, 7.797], [4.462, 5.113, 7.735], [4.557, 7.88, 0.431], [1.335, 4.659, 0.105], [6.934, 3.124, 3.246], [8.017, 0.729, 3.813], [3.908, 3.041, 10.296], [6.542, 6.633, 10.398]], "Si": [[4.001, 5.794, 6.385], [10.586, 11.008, 6.962], [0.785, 2.283, 7.918], [7.401, 5.626, 9.404], [3.285, 6.713, 11.214], [0.77, 0.003, 11.141], [4.742, 1.59, 6.37], [4.673, 8.62, 2.053], [7.334, 2.034, 4.358], [0.864, 5.886, 1.016], [2.028, 10.344, 2.533], [6.654, 4.228, 2.092], [5.816, 6.683, 3.91], [2.411, 3.339, 5.514], [7.462, 9.157, 1.099], [8.914, 0.476, 0.417], [5.816, 8.036, 10.403], [4.237, 3.741, 0.454]]}}, "structure_relaxed_by_dft": {"cubic_cell_side_angstrom": 11.258, "positions_angstrom": {"Al": [[5.482, 3.809, 8.252], [0.305, 3.779, 3.227], [0.685, 3.027, 11.25], [7.064, 5.563, 6.441], [6.593, 11.03, 6.651], [9.074, 6.32, 1.384], [8.8, 7.408, 4.302], [9.876, 3.987, 9.549], [9.296, 4.306, 4.594], [3.469, 7.907, 8.321], [9.204, 3.226, 1.4], [11.158, 6.248, 3.98], [4.778, 10.356, 8.581], [1.783, 10.631, 8.299], [8.082, 11.179, 8.685], [3.171, 1.525, 9.829], [2.275, 2.183, 2.52], [10.916, 9.298, 4.495], [8.501, 10.487, 4.512], [8.084, 2.776, 7.079]], "O": [[8.431, 1.732, 1.281], [0.854, 5.476, 2.661], [5.028, 8.465, 9.078], [1.076, 9.587, 3.59], [9.257, 3.477, 8.051], [6.581, 4.22, 9.498], [8.906, 5.423, 9.954], [2.444, 0.561, 2.972], [2.044, 1.252, 8.358], [0.347, 3.144, 9.244], [2.04, 7.03, 0.933], [4.583, 7.496, 3.227], [8.401, 5.678, 5.298], [7.304, 6.336, 7.945], [2.932, 7.009, 9.696], [6.11, 9.328, 2.047], [10.137, 10.721, 5.376], [6.768, 9.214, 10.871], [10.776, 7.597, 4.99], [7.666, 1.103, 7.351], [5.803, 3.625, 0.892], [3.413, 9.54, 2.232], [9.256, 9.092, 3.754], [10.906, 1.342, 7.246], [7.289, 9.975, 5.564], [9.569, 6.319, 3.118], [3.162, 9.613, 8.077], [8.474, 2.857, 5.295], [6.553, 10.371, 8.315], [4.808, 0.002, 6.752], [0.726, 2.726, 1.822], [11.017, 4.692, 4.792], [1.724, 3.06, 4.051], [4.025, 5.353, 0.304], [6.704, 3.891, 6.866], [8.111, 4.708, 1.44], [10.651, 6.39, 0.688], [0.923, 10.469, 9.778], [4.116, 0.12, 9.794], [0.741, 10.24, 6.981], [1.28, 10.383, 1.1], [1.409, 3.251, 6.764], [6.063, 1.639, 5.327], [10.527, 0.517, 0.219], [6.002, 5.451, 2.881], [8.225, 0.547, 10.234], [5.457, 6.039, 5.457], [3.079, 4.826, 5.448], [3.38, 7.206, 6.737], [9.8, 3.531, 3.029], [8.49, 10.368, 1.216], [1.668, 1.455, 10.983], [9.486, 10.464, 7.972], [8.075, 7.702, 1.3], [3.501, 2.151, 5.52], [10.172, 3.404, 11.218], [7.081, 7.558, 4.147], [3.454, 3.079, 1.681], [4.793, 2.299, 7.792], [4.456, 5.096, 7.731], [4.558, 7.879, 0.436], [1.339, 4.66, 0.102], [6.934, 3.122, 3.244], [8.037, 0.726, 3.808], [3.898, 3.039, 10.291], [6.528, 6.618, 10.407]], "Si": [[4.003, 5.789, 6.382], [10.587, 11.001, 6.958], [0.792, 2.284, 7.916], [7.394, 5.618, 9.407], [3.282, 6.715, 11.209], [0.762, 0.011, 11.135], [4.741, 1.589, 6.36], [4.668, 8.618, 2.057], [7.342, 2.029, 4.351], [0.866, 5.885, 1.017], [2.024, 10.342, 2.533], [6.651, 4.224, 2.087], [5.807, 6.675, 3.906], [2.409, 3.345, 5.506], [7.459, 9.153, 1.105], [8.897, 0.481, 0.412], [5.814, 8.027, 10.405], [4.236, 3.744, 0.452]]}}, "run_times": ["melt and quench on the learned potential PET-MAD-S 1.6 (with VASP's single points, to correct its pressure), 6 runs (96 to 104 atoms): 4,679 to 5,391 s each on 4 vCPUs (AMD EPYC).", "r²SCAN+rVV10 relaxation in VASP, 6 runs (96 to 104 atoms): 183 to 563 s each on 16 vCPUs (AMD EPYC).", "r²SCAN response to a field in VASP, 4 runs (96 to 104 atoms): 742 to 1,303 s each on 16 vCPUs (AMD EPYC).", "r²SCAN+rVV10 force constants in VASP, 4 runs (96 to 104 atoms): 412 to 605 s each on 16 vCPUs (AMD EPYC, Intel Xeon).", "r²SCAN+rVV10 elastic constants in VASP, 6 runs (96 to 104 atoms): 475 to 1,056 s each on 16 vCPUs (AMD EPYC, Intel Xeon).", "HSE06 levels in VASP, 4 runs (96 to 104 atoms): 97 to 135 s each on 16 vCPUs (AMD EPYC).", "r²SCAN optical spectrum in VASP, 4 runs (96 to 104 atoms): 302 to 648 s each on 16 vCPUs (AMD EPYC, Intel Xeon).", "r²SCAN response to a field in VASP (again, by damped steps, as the Born charges had missed their sum rule) (104 atoms): 1,266 s on 16 vCPUs (Intel Xeon)."]}